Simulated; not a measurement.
{"formula": "HgGa2S4", "space_group": "I-4", "property": "relaxed structure and ground state", "method": {"name": "r²SCAN-L", "program": "VASP 6.6.1", "in_general": "The crystal is relaxed with density functional theory in VASP, a plane-wave PAW code, using r²SCAN-L, a meta-GGA functional that takes the density's Laplacian in place of the orbitals' kinetic energy, with spin. DFT starts from a learned potential's guess (PET-MAD or PET-OMat) where that lies near the starting structure, and from the starting structure too where the guess goes far. A few collinear magnetic orders are tried wherever a moment survives, and the relaxation keeps the starting symmetry unless such an order lowers it. All this is at 0 K, for perfectly ordered crystals, without zero-point energy, spin–orbit coupling, a Hubbard U or long-range dispersion forces. VASP gives the energies, forces and stresses, and our own optimiser moves the atoms and the cell, with the stress corrected for the finite cutoff. With moments it converges badly in VASP at these settings. In our tests on 16 small magnets a tenth of its runs failed, and only four crystals had a result after four or more hours on 16 CPUs. Four elements that it doesn't take here converged in it to energies that seem too low by over 0.1 eV per atom, and a compound could do the same.", "caveats": ["In our tests this functional took one or more elements, which it isn't run on, to energies that seem too low by over 0.1 eV per atom. A compound could do the same."]}, "structure": {"cell": {"a": 5.613, "c": 10.252}, "sites": [["Hg", "2a", 0, 0, 0], ["Ga", "2b", 0, 0, 0.5], ["Ga", "2c", 0, 0.5, 0.25], ["S", "8g", 0.2289, 0.2265, 0.6376]], "relaxed_in": "r²SCAN-L", "starting_structure": "a measured one from the Crystallography Open Database", "before_relaxation": {"space_group": "I-4", "cell": {"a": 5.511, "c": 10.239}, "sites": [["Hg", "2a", 0, 0, 0], ["Ga", "2b", 0, 0, 0.5], ["Ga", "2c", 0, 0.5, 0.25], ["S", "8g", 0.2282, 0.2325, 0.6374]]}}, "values": {"volume_Å3_per_atom": 23.07, "density_g_per_cm3": 4.81, "formation_energy_eV_per_atom": -0.637, "band_gap_eV": 1.81, "least_direct_gap_eV": 1.81, "magnetic_order": "none"}, "measured": ["Measured at an unlisted temperature: a = 5.511 Å and c = 10.239 Å (Schwer and Krämer, Zeitschrift für Kristallographie 190, 103, 1990; COD 8104319). The relaxed volume is 3.9% larger. In the measured cell, the relaxed fractional coordinates put every atom within 0.04 Å of its measured place."], "notes_on_the_results": {"notes": ["Relaxed HgGa₂S₄: space group I-4, 7 atoms in the primitive cell, 23.07 Å³ per atom, 4.81 g/cm³", "Neighbours: Hg has 4 S at 2.58 Å [HgS₄ tetrahedron, angles 107 to 114°]. Ga1 has 4 S at 2.29 Å [GaS₄ tetrahedron, angles 104 to 112°]. Ga2 has 4 S at 2.29 Å [GaS₄ tetrahedron, angles 105 to 120°]. S has 2 Ga at 2.29 Å (112° apart) and 1 Hg at 2.58 Å. The shortest Hg–Ga distance is 3.80 Å and Ga–Ga 3.80 Å.", "Formation energy: −0.637 eV per atom, from fcc Hg (space group Fm-3m, not its usual form), α-Ga (space group Cmce) and orthorhombic S₈ (space group Fddd).", "Magnetism: no moments survive from a start with parallel spins.", "Band gap (r²SCAN-L): 1.81 eV, direct, at Γ."]}, "run_times": {"this_calculation": ["VASP, r²SCAN-L single point, 2 runs (7 atoms): 1.7 min (32 k-points, spin-polarised, light settings) and 2.1 min (128 k-points) on 4 vCPUs (AMD EPYC).", "The learned potential PET-OMat, finite-difference Hessian to precondition DFT's relaxation (7 atoms): 9 s on 4 vCPUs (Intel Xeon).", "VASP, r²SCAN-L relaxation (7 atoms, 32 k-points, 3 steps): 2.8 min on 16 vCPUs (AMD EPYC).", "VASP, r²SCAN-L single point with band energies (7 atoms, 4×4×4 k-mesh, bands at 98 k-points): 2.3 min on 16 vCPUs (AMD EPYC).", "Together these used 98 vCPU-minutes."]}}